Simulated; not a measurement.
{"formula": "ScRu3Al2", "space_group": "Cmmm", "property": "plasma frequency and Fermi velocity", "method": {"name": "r²SCAN", "program": "The DFT code and BoltzTraP2 26.3.1", "known_error": "In our tests on 28 metals, its plasma frequencies missed the measured ones by 13% in the median and were mostly too high, most of all in the magnets Fe and FeSn, at 1.7 and 2.6 times the measured."}, "notes": ["BoltzTraP2 interpolated the bands from 946 irreducible k-points. The sums over the Fermi surface are at 300 K, without spin–orbit coupling. The plasma frequency is Drude's, unscreened. All electrons are taken to have one mean free path λ, which isn't calculated. Correlations that make electrons heavier are left out.", "These are the figures of the magnetic order that is given, and can change much with that order."], "caution": "The crystal's structure or ground state is in some doubt; see the notes after the results.", "structure": {"cell": {"a": 4.302, "b": 12.923, "c": 3.088}, "sites": [["Sc", "2a", 0, 0, 0], ["Ru", "2c", 0.5, 0, 0.5], ["Ru", "4j", 0, 0.1775, 0.5], ["Al", "4i", 0, 0.3367, 0]], "relaxed_in": "r²SCAN", "starting_structure": "a calculated one from the Alexandria database"}, "values": {"plasma_frequency_eV": 5.14, "rms_fermi_velocity_1e5_m_per_s": 4.18, "resistivity_times_mean_free_path_1e-16_ohm_m2": 9.04, "lowest_plasma_frequency_eV": 4.4, "highest_plasma_frequency_eV": 6.13, "resistivity_times_mean_free_path_along_best_axis_1e-16_ohm_m2": 6.93, "resistivity_times_mean_free_path_along_worst_axis_1e-16_ohm_m2": 11.7, "spin_polarisation_of_current_percent": 5}, "ground_state": {"method": "r²SCAN", "program": "dft", "energy_above_hull_meV_per_atom": 9, "magnetic_order": "ferromagnetic", "kind_of_order_is_decided_in_this_method": false}, "notes_on_the_results": {"notes": ["The plasma frequency is 6.13 eV along c, 4.72 along a and 4.40 along b, with a root mean square of 5.14.", "The resistivity times λ is 6.93 × 10⁻¹⁶ Ω m² along c, 9.80 along a and 11.7 along b, with a harmonic mean of 9.04.", "The mean plasma frequency is 3.72 eV for the majority spin and 3.55 eV for the minority spin, which add in squares. In these sums the two spins have 0.37 and 0.46 states per eV and atom, with root-mean-square velocities of 4.52 and 3.88 × 10⁵ m/s. With one relaxation time, the current's spin polarisation is 5%, in favour of the majority spin.", "The remaining notes are on the crystal's structure and ground state.", "The magnetic order is undecided, since the lowest states are too close to rank with confidence. DFT often gives a metal weak moments that the real one lacks, so this one's may not be real."]}, "run_times": {"this_property": ["r²SCAN single point with band energies, 5 runs (6 atoms, 1,080 k-points, spin-polarised): from 11 s (bands at 384 k-points) to 22 s (bands at 946 k-points) on 16 vCPUs (AMD EPYC), summing to 81 s.", "BoltzTraP2, band interpolation and Boltzmann transport, 3 runs (6 atoms, 10 bands): from 12 s (152 irreducible k-points) to 15 s (946 irreducible k-points) on 4 vCPUs (Intel Xeon), summing to 41 s.", "Together these used 24 vCPU-minutes."]}}